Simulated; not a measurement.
{"formula": "C20H10F10", "space_group": "P-1", "property": "spin–orbit splittings at the band edges", "method": {"name": "r²SCAN with spin–orbit coupling", "program": "dft", "known_error": "In our tests on 11 semiconductors with no atom heavier than tellurium, r²SCAN's split-off energies were typically 5% under the measured ones (in Carrier and Wei, arXiv:cond-mat/0403409), while its gaps are usually too narrow, and its spin splittings have had only one test against measurement (Sakano et al., arXiv:1205.3005)."}, "notes": ["The bands, and so the gap, were made self-consistent with spin–orbit coupling, with no atom moved.", "The crystal has an inversion, which with time reversal keeps every level twofold, so no band's spins are split.", "Coordinates of k are in the reciprocal axes of the conventional cell."], "caution": "The crystal's structure or ground state is in some doubt; see the notes after the results.", "structure": {"cell": {"a": 5.768, "b": 8.434, "c": 8.856, "alpha": 72.45, "beta": 83.35, "gamma": 79.41}, "sites": [["C", "2i", 0.0484, 0.0247, 0.0463], ["C", "2i", 0.0807, 0.2332, 0.1824], ["C", "2i", 0.0842, 0.4556, 0.7579], ["C", "2i", 0.1368, 0.4562, 0.2876], ["C", "2i", 0.1427, 0.6762, 0.8632], ["C", "2i", 0.1579, 0.0728, 0.1461], ["C", "2i", 0.2195, 0.3022, 0.2586], ["C", "2i", 0.2238, 0.5232, 0.8334], ["C", "2i", 0.292, 0.8502, 0.4029], ["C", "2i", 0.3567, 0.9432, 0.2274], ["H", "2i", 0.1477, 0.3354, 0.735], ["H", "2i", 0.2516, 0.7283, 0.922], ["H", "2i", 0.2465, 0.5067, 0.3474], ["H", "2i", 0.3966, 0.4561, 0.8693], ["H", "2i", 0.3921, 0.2371, 0.2951], ["F", "2i", 0.0927, 0.7875, 0.4131], ["F", "2i", 0.2628, 0.9533, 0.4942], ["F", "2i", 0.4195, 0.8204, 0.1534], ["F", "2i", 0.4443, -0.0086, 0.7735], ["F", "2i", 0.4645, 0.7225, 0.4586]], "relaxed_in": "r²SCAN+rVV10", "starting_structure": "a measured one from the Crystallography Open Database"}, "values": {"r²SCAN_gap_without_the_coupling_eV": 1.85, "r²SCAN_gap_with_the_coupling_eV": 1.85, "valence_top_at": "zone-boundary point k = (0, 0, 0.5)", "conduction_bottom_at": "near k = (0.17, 0, 0.17)", "valence_spin_splitting_meV": 0, "valence_spin_splitting_coefficient_α_eV_Å": 0, "conduction_spin_splitting_meV": 0, "conduction_spin_splitting_coefficient_α_eV_Å": 0}, "ground_state": {"method": "r²SCAN+rVV10", "program": "dft", "energy_above_hull_meV_per_atom": 324, "magnetic_order": "none"}, "notes_on_the_results": {"notes": ["Without the coupling, neither edge is a threefold level that lies clear of the other bands, so no split-off energy is given.", "The remaining notes are on the crystal's structure and ground state.", "Its volume ends 10% smaller than in the measured structure from which it began. The calculation leaves out thermal and zero-point expansion.", "In our tests on crystals of molecules, so narrow a gap in r²SCAN+rVV10 was typically 25 to 40% narrower than HSE06's, which may itself be too narrow."]}, "run_times": {"this_property": ["r²SCAN single point, 2 runs (40 atoms): 8 s (24 k-points) and 20 s (112 k-points) on 16 vCPUs (Intel Xeon).", "r²SCAN single point with band energies, 2 runs (40 atoms, 24 k-points): 6 s (bands at 53 k-points) and 21 s (bands at 116 k-points) on 16 vCPUs.", "r²SCAN+SOC single point with band energies (40 atoms, 24 k-points, with a search for the band edges over many further k-points): 29 s on 16 vCPUs (Intel Xeon).", "Together these used 22 vCPU-minutes."]}}